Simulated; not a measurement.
{"formula": "TbBi2O4Br", "space_group": "P4/mmm", "property": "point defect", "of": {"defect": "Pb on Bi's site"}, "method": {"name": "DD-RSH-CAM supercell at one k-point, with the atoms held where r²SCAN left them after a search in PBEsol, and corrected for its size", "program": "VASP 6.6.1, with our DFT code for the band gap and the permittivities, and pydefect 0.10.1 for the correction", "known_error": "Four deep acceptors' levels were 0.4 to 1.2 eV deeper than measured."}, "notes": ["Charges from +1 to −1 were calculated, in a supercell of 64 atoms whose images lie 11.0 Å apart. There, at one mean-value k-point, away from Γ, VASP relaxed seven defect structures with PBEsol, and then, with r²SCAN, the best at each charge that the defect held. A relaxation stops, often at its first step in the second functional, once it is predicted to gain under 4 meV more in the first or 8 meV in the second, and that gain is counted. One that runs out of steps may have up to 50 meV left. The size correction (after Kumagai and Oba) uses a static permittivity of 16 to 28 by axis.", "VASP then ran DD-RSH-CAM on four of the defect's structures and on the perfect cell, with the atoms held. Those are the states that were stable in r²SCAN or might become so, and the hybrid hasn't tested any other charge. The valence-band top is the perfect cell's highest level, moved by r²SCAN's step from its k-point to the true top, and the gap of 2.8 eV is DD-RSH-CAM's by our DFT code. These values leave out spin–orbit coupling, which narrows the ground state's gap by 0.18 eV. The 4f electrons of Tb are held in the core, so any band edge, level or trapping that they would bring is left out. DD-RSH-CAM's share of exact exchange falls from 100% at short range to 19% at long range, which is the inverse of the crystal's electronic permittivity, and is half way between at 0.4 Å.", "Only the nearest neighbours are listed, so longer bonds may be left out.", "In our tests on nine oxides of Zn, Cd or main-group metals, DD-RSH-CAM's gap was always wider than the measured one, by 0.7 eV on average. So this gap may be too wide, and levels may lie nearer one edge or both than is given.", "The remaining notes are on the crystal's structure and ground state.", "Tb is calculated as trivalent, with its 4f electrons held in the core, so their moment and levels are left out. Its PAW file is pslibrary's, regenerated with an added f projector that was set by agreement with VASP.", "Tb's filled 4f level can really lie above the anions' bands, and narrow the gap greatly.", "The gap in r²SCAN is typically 20 to 30% too narrow, by our tests.", "With spin–orbit coupling a gap in r²SCAN is usually too narrow, so it needn't be nearer the real one than the gap without.", "The ground state's values with spin–orbit coupling are our DFT code's without it, plus the changes that VASP finds in r²SCAN, since our DFT code can't add it with our PAW files that hold 4f electrons in the core."], "caution": "Some of these results are doubtful; see the notes after them.", "values": {"host_band_gap_eV": 2.84, "stable_charges": [1, 0, -1], "transition_levels": [{"charges": "+1/0", "above_valence_band_eV": 0.58, "below_conduction_band_eV": 2.26}, {"charges": "0/-1", "above_valence_band_eV": 0.87, "below_conduction_band_eV": 1.97}]}, "structure": {"cell": {"a": 3.886, "c": 9.265}, "sites": [["Tb", "1a", 0, 0, 0], ["Bi", "2h", 0.5, 0.5, 0.2683], ["O", "4i", 0, 0.5, 0.1497], ["Br", "1b", 0, 0, 0.5]], "relaxed_in": "r²SCAN", "starting_structure": "a measured one from the Crystallography Open Database"}, "ground_state": {"method": "r²SCAN", "program": "our DFT code", "energy_above_hull_meV_per_atom": 0, "magnetic_order_without_4f_moments": "none"}, "notes_on_the_results": {"notes": ["As the Fermi level rises through the gap, the defect's charge goes from +1 to 0, then −1. (+1/0) lies 0.58 eV above the valence-band top and 2.26 eV below the conduction-band bottom. (0/−1) lies 0.87 eV above the valence-band top and 1.97 eV below the conduction-band bottom.", "Counting from the valence-band top, the study from r²SCAN's energies, in HSE06's gap of 2.3 eV, has (+1/0) unsettled at 0.34 eV; (0/−1) at 0.68 eV. That puts (0/−1) 1.59 eV below HSE06's conduction-band bottom. That study's energy at a charge of 0 isn't plain r²SCAN's, whose self-interaction tends to spread a carrier. The trapped hole's energy is taken from its orbital, as calculated in the same structure without that carrier.", "At a charge of −1, it has 4 O at 2.38 Å, where Bi had 4 O at 2.23 Å. At a charge of 0, with one unpaired electron and 72% of the atoms' spin on one Pb and four O, it has 4 O at 2.27 Å, where Bi had 4 O at 2.23 Å. At a charge of +1, it has 4 O at 2.21 Å, where Bi had 4 O at 2.23 Å.", "At a charge of +1, DD-RSH-CAM leaves a force of 1.4 eV/Å, net of any in the perfect cell, on an atom, so that state might gain up to some tenths of an eV by relaxing. With self-interaction taken out, the study in r²SCAN traps a hole 0.68 eV from the valence-band top, at a charge of 0. Methods can differ by half an eV or more on such a carrier, even on one structure.", "A real Tb ion may take a hole itself, and turn tetravalent, so a state or level that has holes on other atoms may not be real. Spin–orbit coupling is left out, and could move a level in the 6p shell of Pb by half an eV or more, though hardly one in its 6s shell.", "The remaining notes are on the crystal's structure and ground state.", "The ground state's band edges weren't searched for again with spin–orbit coupling, so its gap with that may be too wide."]}, "run_times": {"this_property": ["Our DFT code, r²SCAN DFPT permittivity and Born charges with their ground state (8 atoms, 100 k-points, 400-point k-mesh for the field's response in a reduced basis, 1,176-point k-mesh for the sum of the electric susceptibility): 2.1 min on 4 vCPUs (AMD EPYC).", "Our DFT code, RPA@r²SCAN dielectric matrix at one q-point with its ground state (8 atoms, 4 k-points, 1,256 empty bands, 150 eV screening cutoff): 25 s on 16 vCPUs (Intel Xeon).", "Our DFT code, DD-RSH-CAM single point (8 atoms, 72 k-points): 39 s on 16 vCPUs (Intel Xeon).", "Our DFT code, DD-RSH-CAM's screened stand-in single point with band energies (8 atoms, 72 k-points, bands at 2 k-points): 68 s on 16 vCPUs (Intel Xeon).", "Our DFT code, r²SCAN single point, 2 runs (8 atoms): 11 s (72 k-points) and 13 s (256 k-points) on 4 vCPUs (Intel Xeon).", "Our DFT code, HSE06 single point with band energies (8 atoms, 72 k-points, bands at 2 k-points): 33 s on 16 vCPUs (Intel Xeon).", "Our DFT code, r²SCAN single point with band energies (8 atoms, 128 k-points, bands at 4 k-points): 14 s on 4 vCPUs (Intel Xeon).", "Our DFT code, r²SCAN DFPT Γ-point phonons, permittivity and Born charges with their ground state (8 atoms, 100 k-points, 400-point k-mesh for the field's response in a reduced basis, 1,176-point k-mesh for the sum of the electric susceptibility): 80 s on 16 vCPUs (AMD EPYC).", "pydefect, finite-size charge corrections, 15 runs: 1 to 2 s each on 4 vCPUs (AMD EPYC), summing to 25 s.", "Its runs, timed or not, include those on the perfect crystal, and the semilocal search for the defect's structures."]}}